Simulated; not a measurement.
{"formula": "Mn2CoB2", "space_group": "P4/mbm", "property": "magnetocrystalline anisotropy and orbital moments", "method": {"name": "r²SCAN with spin–orbit coupling, in the projected form, by second variation, summed by tetrahedra, without the spins' canting", "program": "dft", "known_error": "On 20 ferromagnetic metals in our tests, given their measured structures and orders, it had the measured easy direction for 16 and the anisotropy constant within a factor of two for 10, but another order can reverse its sign. r²SCAN has no unique form for spins that can tilt. On 60 random magnets with small cells, in the DFT code but with smearing, older PAW data and coarser k-meshes, the spin–orbit part in its multicollinear form, which we trust less, differed from the projected form's by a median of 21%, and had the other sign for 6."}, "notes": ["The anisotropy is for 0 K, and includes the dipolar energy. We haven't tested the orbital moments against measurements.", "The remaining notes are on the crystal's structure and ground state.", "r²SCAN puts the magnetic metals Cr, Fe and Co too low in energy beside many of their compounds, so one that has been made can seem unstable, most of all where that element is among its competing phases.", "r²SCAN can give a metal moments that are too large, or that the real one lacks, and can choose the wrong order."], "caution": "Some of these results are doubtful; see the notes after them.", "structure": {"cell": {"a": 5.497, "c": 3.005}, "sites": [["Mn", "4g", 0.1749, 0.6749, 0], ["Co", "2b", 0, 0, 0.5], ["B", "4h", 0.3848, 0.8848, 0.5]], "relaxed_in": "r²SCAN", "starting_structure": "a calculated one from the Alexandria database"}, "values": {"anisotropy_constant_MJ_per_m3": -0.059, "anisotropy_energy_meV_per_magnetic_atom": -0.0056, "easy_plane_at_right_angles_to": "c", "direction_is_clear_of_the_k_point_error": true, "field_that_turns_it_out_of_the_plane_T": 0.084, "spin_magnetisation_T": 1.78, "orbital_moments_μB": {"spins along c": {"Mn": 0.013, "Co": 0.051}, "spins along a": {"Mn": 0.011, "Co": 0.057}}}, "ground_state": {"method": "r²SCAN", "program": "dft", "energy_above_hull_meV_per_atom": 9, "magnetic_order": "ferromagnetic"}, "notes_on_the_results": {"notes": ["Spin–orbit coupling is added to the collinear state by second variation. In r²SCAN the spin moments within atomic spheres are Mn 2.79, Co 1.66, B −0.15 μB. The magnetic atoms are taken to be those of Mn and Co.", "The spins lie in the plane at right angles to c. Along c they cost 0.0056 meV per magnetic atom more, so K = −0.059 MJ/m³, to within about 0.017 from the k-points and how they are summed.", "In meV per magnetic atom, the energy along a less that along c is made of +0.0019 from spin–orbit coupling in second variation with smearing, −0.0012 from removing the smearing and −0.0064 from the dipolar fields between the atoms (without a sample's shape). Half the change in each element's spin–orbit energy is Mn +0.0172, Co −0.0164, B +0.0002. That splits what two elements cause together equally between them, and would add up to the first part if second order were exact. The shares leave out what removing the smearing adds, so they are at best a rough guide to which element causes the anisotropy.", "Orbital moments are means over a site's atoms, projected on orthogonalised (Löwdin) atomic orbitals, in second variation, and positive where parallel to the atom's spin.", "As a magnet it has no easy axis, and so no magnetic hardness.", "The elements' parts nearly cancel, so second variation may be far off a self-consistent result.", "The dipolar part is summed over the spin density of the run without spin–orbit coupling. It leaves out each atom's field on itself, taking an atom to be all the points that lie nearest to it. With touching spheres as the atoms, it would be −0.0071 meV per magnetic atom, in place of −0.0064.", "In its projected form, r²SCAN sees the spin density only along the direction that is being tested, so a tilt of the spins away from that direction has no exchange field. Symmetry lets the spins cant when they lie along some of these directions. The projected form leaves out the energy of that canting, which can exceed the whole anisotropy, and reverse its sign.", "By the DFT code's own check, second variation's spin–orbit part may be off even in sign, through terms of higher order in the coupling or too coarse a k-mesh.", "The finest k-mesh has 3,456 points. The directions' energies are summed on it by tetrahedra, which have no smearing but converge more slowly with the k-mesh. The density, the spin and orbital moments and the elements' shares have a Gaussian smearing of 0.1 eV. The PAW data and the cutoff, of 561 eV, are the defaults of the DFT code."]}, "run_times": {"this_property": ["r²SCAN single point (10 atoms, 432 k-points, spin-polarised): 39 s on 4 vCPUs (Intel Xeon).", "NumPy and SciPy, dipolar sum over the spin density: 11 s on 4 vCPUs (Intel Xeon).", "r²SCAN single point with force-theorem magnetic anisotropy, continued from the converged state (10 atoms, 432 k-points, 3,456-point k-mesh for the non-self-consistent bands, spin-polarised): 6.7 min on 4 vCPUs (Intel Xeon).", "Together these used 30 vCPU-minutes."]}}